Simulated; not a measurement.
{"formula": "AgRh2F12", "space_group": "P-1", "property": "magnetic moments under pressure", "method": {"name": "r²SCAN+rVV10, from cells of slightly less and more volume with the shape and atoms relaxed, at 0 K", "program": "dft", "known_error": "In our tests of r²SCAN on three strongly magnetic metals, the net moment's fall with pressure was within 12% of the measured one in two of them, but three times too small in YFe₂, and in 29 crystals whose d ln m/d ln V was 1 or more, another meta-GGA found no magnetic order in half, and typically differed by a factor of two in the rest."}, "notes": ["Its molecules, chains or layers are only weakly bound to one another, so the modulus, and any slope per GPa, is rough.", "The remaining notes are on the crystal's structure and ground state.", "Without a U, r²SCAN+rVV10 can turn an insulating oxide or halide with moments into a metal.", "r²SCAN+rVV10 can give a metal moments that are too large, or that the real one lacks, and can choose the wrong order."], "caution": "The crystal's structure or ground state is in some doubt; see the notes after the results.", "structure": {"cell": {"a": 4.954, "b": 5.535, "c": 8.475, "alpha": 75.91, "beta": 90.57, "gamma": 61.66}, "sites": [["Ag", "1a", 0, 0, 0], ["Rh", "2i", 0.25, 0.5137, 0.7363], ["F", "2i", 0.1741, 0.2596, 0.2906], ["F", "2i", 0.2126, 0.2773, 0.6296], ["F", "2i", 0.2419, 0.2822, 0.9366], ["F", "2i", 0.2824, 0.7433, 0.5533], ["F", "2i", 0.3083, 0.7359, 0.8617], ["F", "2i", 0.3075, 0.734, 0.2278]], "relaxed_in": "r²SCAN+rVV10", "starting_structure": "a guess, made by putting other elements into another crystal's structure, and relaxing or resizing it with learned potentials"}, "values": {"log_moment_slope_with_log_volume": 0.02, "hydrostatic_bulk_modulus_GPa": 23.6}, "ground_state": {"method": "r²SCAN+rVV10", "program": "dft", "energy_above_hull_meV_per_atom": 0, "magnetic_order": "ferromagnetic", "kind_of_order_is_decided_in_this_method": false}, "notes_on_the_results": {"notes": ["With 2% less and more volume (steps of 0.02 in ln V), and the shape and atoms relaxed, in the same magnetic order, the pressure changes by +0.51 and −0.43 GPa, which is a bulk modulus of 23.6 GPa. Each 1% of volume changes a by 0.42%, b by 0.45% and c by 0.21%, and the angles too.", "The integral of the spin density's size, which is 0.35 μB per atom, changes by −0.04% when squeezed and by +0.04% when stretched, so d ln m/d ln V is 0.02. The net moment doesn't change.", "The remaining notes are on the crystal's structure and ground state.", "The magnetic order is undecided, since the lowest states are too close to rank with confidence.", "The ground state leaves out spin–orbit coupling, which is strong on Rh, and can change or remove the moments, and with them the order and any gap."]}, "run_times": {"this_property": ["r²SCAN+rVV10 relaxation in a fixed cell, 11 runs (15 atoms, 450 k-points, spin-polarised): from 48 s (1 step) to 2.7 min (8 steps) on 16 vCPUs (AMD EPYC), summing to 21 min."]}}